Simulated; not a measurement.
{"formula": "Na2Se3", "space_group": "Pnma", "property": "point defect", "of": {"defect": "N on Se's site", "site": ["Se", "4c", 0.3813, 0.25, 0.197]}, "method": {"name": "HSE06 supercell at one k-point, with the atoms held where r²SCAN left them after a search in PBEsol, and corrected for its size", "program": "VASP 6.6.1, with our DFT code for the band gap and the permittivities, and pydefect 0.10.1 for the correction"}, "notes": ["Only the nearest neighbours are listed, so longer bonds may be left out."], "caution": "Some of these results are doubtful; see the notes after them.", "values": {"host_band_gap_eV": 1.4, "stable_charges": [0, -1], "transition_levels": [{"charges": "0/-1", "above_valence_band_eV": 1.17, "below_conduction_band_eV": 0.23}]}, "structure": {"cell": {"a": 14.012, "b": 8.409, "c": 4.204}, "sites": [["Na", "8d", 0.1216, 0.0265, 0.2003], ["Se", "4c", 0.0204, 0.25, 0.647], ["Se", "4c", 0.2455, 0.25, 0.843], ["Se", "4c", 0.3813, 0.25, 0.197]], "relaxed_in": "r²SCAN", "starting_structure": "a guess, made by putting other elements into another crystal's structure, and relaxing or resizing it with learned potentials"}, "ground_state": {"method": "r²SCAN", "program": "our DFT code", "energy_above_hull_meV_per_atom": 0, "magnetic_order": "none"}, "notes_on_the_results": {"notes": ["Charges from +1 to −1 were calculated, in a supercell of 80 atoms whose images lie 11.9 Å apart. There, at one mean-value k-point, away from Γ, VASP relaxed eleven defect structures with PBEsol, and then, with r²SCAN, the best at each charge that the defect held. A relaxation stops, often at its first step in the second functional, once it is predicted to gain under 4 meV more in the first or 8 meV in the second, and that gain is counted. One that runs out of steps may have up to 50 meV left. The size correction (after Kumagai and Oba) uses a static permittivity of 6.0 to 18.8 by axis. Of three sites it is on the one that is lowest at a charge of −1, by 0.56 and 0.72 eV in PBEsol. Its other charges were started only there, and on another site its levels may differ.", "VASP then ran HSE06 on three of the defect's structures and on the perfect cell, with the atoms held. Those are the states that were stable in r²SCAN or might become so, and the hybrid hasn't tested any other charge. The valence-band top is the perfect cell's highest level, moved by r²SCAN's step from its k-point to the true top, and the gap of 1.4 eV is HSE06's by our DFT code.", "As the Fermi level rises through the gap, the defect's charge goes from 0 to −1. (0/−1) lies 1.17 eV above the valence-band top and 0.23 eV below the conduction-band bottom. No positive state was found to be stable in the gap (though the crossing (+1/0) lies only 0.30 eV inside the valence band).", "Counting from the valence-band top, the study from r²SCAN's energies, in the same gap, has (+1/0) at 0.04 eV; (0/−1) at 1.02 eV. Not all of that study's levels are settled.", "At a charge of −1, it has 2 Se at 1.91 Å, where Se had 2 Se at 2.42 Å, and lies 0.8 Å off the site, and one Na atom has moved 1.4 Å towards the defect's site. At a charge of 0, with one unpaired electron and 66% of the atoms' spin on one N, it has 2 Se at 1.88 Å, where Se had 2 Se at 2.42 Å, and lies 0.4 Å off the site, and 2 Na atoms have moved 0.8 Å towards the defect's site.", "At a charge of +1, HSE06 leaves a force of 0.7 eV/Å, net of any in the perfect cell, on an atom of a localised state that misses being stable by 0.30 eV, so that state might gain up to some tenths of an eV by relaxing.", "In the study in r²SCAN, the last electron at a charge of −1 is bound hardly more deeply, if at all, than one that traps itself in the perfect crystal, which gains perhaps 0.23 eV with its self-interaction avoided. So it may belong or pass to the host, and that charge may not be stable.", "The remaining notes are on the crystal's structure and ground state.", "Learned potentials relaxed some other structures of this formula and put them higher, and DFT didn't calculate them, so one may still be lower.", "At its size, the gap in r²SCAN is typically 20 to 40% too narrow, by our tests, and can be under half the real one."], "on_the_method": {"known_error": "Only two deep acceptors' levels were checked, which were 0.06 and 0.13 eV deeper than measured."}}, "run_times": {"this_property": ["Our DFT code, r²SCAN single point (20 atoms, 30 k-points): 29 s on 4 vCPUs (Intel Xeon).", "Our DFT code, HSE06 single point with band energies (20 atoms, 32 k-points, bands at 2 k-points): 2.7 min on 32 vCPUs (Intel Xeon).", "Our DFT code, r²SCAN single point with band energies (20 atoms, 42 k-points, bands at 4 k-points): 45 s on 4 vCPUs (Intel Xeon).", "Our DFT code, r²SCAN DFPT Γ-point phonons, permittivity and Born charges with their ground state (20 atoms, 48 k-points, further k-points of its own for the field's response): 3.3 min on 16 vCPUs (Intel Xeon).", "Our DFT code, r²SCAN DFPT Γ-point phonons with their ground state (20 atoms, 180 k-points): 4.6 min on 16 vCPUs (Intel Xeon).", "pydefect, finite-size charge corrections, 12 runs: 2 to 4 s each on 4 vCPUs (AMD EPYC), summing to 37 s.", "Its runs, timed or not, include those on the perfect crystal, and the semilocal search for the defect's structures."]}}